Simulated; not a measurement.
{"formula": "EuNi6S8", "space_group": "R-3", "property": "magnetic ground state among collinear orders", "method": {"name": "r²SCAN", "program": "dft", "known_error": "On compounds whose moments are Eu's in our tests, it told rightly whether a magnet has a net moment or is an antiferromagnet in 40 of 65, gave a net moment to 25 of the 51 antiferromagnets, and gave moments to all 6 that have no magnetic order. Its competing phases and elements may have used one too. Put on one zero, their energies agreed within 0.13 meV per atom in nine of ten, but about one magnetic run in fifty ended in another state."}, "notes": ["The moments are spins alone, and a site's is that within a sphere whose radius is about 0.4 of its atom's shortest bond.", "A label such as S1 counts that element's sites, in the structure's order.", "The polarisation is averaged over about 0.1 eV.", "r²SCAN can make the volume of a compound of divalent Eu 5% too small.", "In our tests r²SCAN made most magnetic metals' net moments too large, a few by over half. A weak moment can be several times too large, and even a large one may not be real."], "caution": "Some of these results are doubtful; see the notes after them.", "structure": {"cell": {"a": 8.861, "c": 10.948}, "sites": [["Eu", "3a", 0, 0, 0], ["Ni", "18f", 0.0223, 0.1977, 0.3915], ["S", "6c", 0, 0, 0.2594], ["S", "18f", 0.0266, 0.4012, 0.2465]], "relaxed_in": "r²SCAN", "starting_structure": "a calculated one from the Materials Project"}, "values": {"magnetic_order": "ferromagnetic", "kind_of_order_is_decided_in_this_method": true, "net_moment_μB_per_formula_unit": 5.0, "magnetisation_T": 0.23, "site_moments_μB": {"Eu": 6.71, "Ni": -0.23, "S1": -0.06, "S2": -0.04}, "spin_polarisation_at_fermi_level_percent": 88}, "ground_state": {"method": "r²SCAN", "program": "dft", "energy_above_hull_meV_per_atom": 92}, "notes_on_the_results": {"notes": ["By their coarse meshes of k-points, the list's energies can be several meV off.", "This is the lowest state found from 21 collinear starts. The list's distances and energies, per Eu, are from rougher runs with fewer k-points, on the structure relaxed from parallel spins. With the full k-points, and relaxed only where that promised a gain, the best other state lies 23 meV per Eu higher. The list leaves out further states, from +19.3 up.", "The minority spin has a gap of 0.25 eV, with the Fermi level within 0.05 eV of its lower edge. r²SCAN puts europium's filled 4f states too high, which often closes a gap, and then makes its magnetic order and spin polarisation unreliable. In that functional the crystal's electrons nearly fill whole bands, so the real one may well be a semiconductor."]}}